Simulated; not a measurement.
{"formula": "Ti3O3N2", "space_group": "Cmcm", "property": "Seebeck coefficient against doping and temperature", "of": {"carriers": "electrons"}, "method": {"name": "Boltzmann equation at a constant relaxation time, on HSE06's bands with spin–orbit coupling, as our own script fitted them to its levels and r²SCAN's", "program": "The DFT code and BoltzTraP2 26.3.1", "known_error": "In our only tests with gaps over 1 eV in r²SCAN, on three oxides and TiCoSb, whose gaps reach 2.2 eV, it fell short of all 14 measured coefficients, typically by a third. Our checks add no k-points between the lines that a note describes, so a value can occasionally be off by several times what they show, above all where many bands cross near an edge, as in a supercell."}, "notes": ["Each mass is that of one parabolic band with as many electrons and the same conductivity or Seebeck coefficient.", "The values without an axis are for grains of all orientations side by side.", "While one sign of carrier conducts, the coefficient depends on how the relaxation time changes with energy, and not on its length. The second set of values has scattering in proportion to the density of states, which in doped crystals missed measurements by more, nearly always falling short, and sometimes had the wrong sign.", "Doping only moves the Fermi level in the static crystal's bands, which is crude at 10²¹ per cm³. Phonon drag and polarons are left out, and whether the crystal can be so doped or so heated isn't calculated.", "The remaining notes are on the crystal's structure and ground state.", "The gap in r²SCAN is typically 20 to 30% too narrow, by our tests."], "values": {"net_doping_per_cm3": [1e+18, 1e+19, 1e+20, 1e+21], "seebeck_coefficient_microvolt_per_K": {"300 K": [-562, -365, -184, -66], "600 K": [-670, -472, -279, -114], "900 K": [-725, -527, -331, -148]}, "seebeck_coefficient_with_scattering_by_density_of_states_microvolt_per_K": {"300 K": [-500, -303, -122, -42], "600 K": [-599, -401, -211, -79], "900 K": [-661, -463, -270, -105]}, "seebeck_coefficient_by_axis_microvolt_per_K": {"a": {"300 K": [-564, -367, -185, -66], "600 K": [-671, -473, -280, -113], "900 K": [-725, -527, -330, -146]}, "b": {"300 K": [-549, -352, -169, -70], "600 K": [-659, -461, -270, -118], "900 K": [-724, -526, -332, -157]}, "c": {"300 K": [-562, -365, -187, -62], "600 K": [-672, -474, -281, -110], "900 K": [-728, -530, -334, -154]}}, "conductivity_over_relaxation_time_1e18_per_ohm_m_s": {"300 K": [0.026, 0.26, 2.5, 22], "600 K": [0.024, 0.24, 2.3, 21], "900 K": [0.022, 0.22, 2.1, 19]}, "conductivity_over_relaxation_time_by_axis_1e18_per_ohm_m_s": {"a": {"300 K": [0.06, 0.6, 5.9, 52], "600 K": [0.055, 0.55, 5.5, 49], "900 K": [0.051, 0.51, 5.0, 46]}, "b": {"300 K": [0.0091, 0.09, 0.84, 6.0], "600 K": [0.0074, 0.073, 0.71, 6.0], "900 K": [0.0065, 0.065, 0.64, 5.8]}, "c": {"300 K": [0.0087, 0.087, 0.85, 7.9], "600 K": [0.0081, 0.081, 0.8, 7.2], "900 K": [0.0074, 0.074, 0.74, 6.7]}}, "fermi_level_above_the_conduction_band_bottom_eV": {"300 K": [-0.1, -0.04, 0.03, 0.17], "600 K": [-0.27, -0.15, -0.02, 0.16], "900 K": [-0.46, -0.28, -0.09, 0.13]}, "conductivity_mass_in_electron_masses": {"300 K": [1.1, 1.1, 1.1, 1.3], "600 K": [1.2, 1.2, 1.2, 1.4], "900 K": [1.3, 1.3, 1.3, 1.4]}, "seebeck_mass_in_electron_masses": {"300 K": [1.7, 1.7, 1.8, 2.2], "600 K": [2.0, 2.0, 2.0, 2.1], "900 K": [2.0, 2.0, 2.0, 2.0]}, "highest_power_factor_over_relaxation_time_1e10_W_per_m_K2_s": {"300 K": 11, "600 K": 28, "900 K": 43}, "doping_at_that_power_factor_per_cm3": {"300 K": 5e+20, "600 K": 6e+20, "900 K": 9e+20}, "seebeck_coefficient_at_that_power_factor_microvolt_per_K": {"300 K": -94, "600 K": -144, "900 K": -160}, "with_a_coefficient_of_at_least_100_microvolt_per_K": {"highest_power_factor_over_relaxation_time_1e10_W_per_m_K2_s": {"300 K": 11}, "doping_at_that_power_factor_per_cm3": {"300 K": 4e+20}, "seebeck_coefficient_at_that_power_factor_microvolt_per_K": {"300 K": -101}}, "gap_of_these_bands_eV": 2.73}, "structure": {"cell": {"a": 3.814, "b": 9.749, "c": 9.833}, "sites": [["Ti", "4c", 0, 0.1992, 0.25], ["Ti", "8f", 0, 0.1433, 0.5528], ["O", "4c", 0, 0.7511, 0.25], ["O", "8f", 0, 0.0449, 0.118], ["N", "8f", 0, 0.3071, 0.0772]], "relaxed_in": "r²SCAN", "starting_structure": "a calculated one from the Materials Project"}, "ground_state": {"method": "r²SCAN", "program": "dft", "energy_above_hull_meV_per_atom": 14, "magnetic_order": "none"}, "notes_on_the_results": {"notes": ["The bands are r²SCAN's, corrected by a fit to HSE06's own levels at 41 k-points. Near the edges the fit misses a point that is left out of it by about 4 meV, on average.", "The bands have a gap of 2.73 eV, against a gap of 1.86 eV in r²SCAN with spin–orbit coupling.", "Within 0.3 eV of their bottom, the conduction bands have minima at the zone-boundary point k = (0, 1, 0) (one valley). Here k is in the reciprocal axes of the conventional cell. Valleys with a barrier of under 15 meV between them count as one. Where two bands cross, the interpolation can make the crossing look like a valley.", "The sums count the calculated bands' states within 1.2 eV of the band edges, with BoltzTraP2's limit on the Fermi function's argument (fd._FD_XMAX) set to 60. For the second set, our script finds the mean squared velocity at each energy in bins of 0.005 meV, on up to eight randomly shifted k-meshes.", "BoltzTraP2 interpolated the bands from 384 k-points that symmetry leaves distinct, and misses further points near the edges by about 1 meV. The crystal's lattice planes lie up to 9.8 Å apart, so each k-point near a band edge was put on a line of 12 across the zone, at right angles to those planes. As a check, the sums were repeated with lines of half as many, and with a Fourier series that is smoother from one line to the next, each time with other random shifts. That changes the given tables of Seebeck coefficients and conductivities by 3% or less, with a coefficient's size taken as at least 86 μV/K and at most 500.", "The highest power factor is sought among the dopings of 10¹⁷ to 10²¹ per cm³ that give the coefficient the carriers' own sign, and leave the Fermi level within 0.5 eV of the gap. At 300 K its coefficient is under 100 μV/K in size, so the carriers' own conduction of heat would leave a poor thermoelectric."]}, "run_times": {"this_property": ["r²SCAN+SOC single point with band energies, 8 runs (16 atoms, 48 k-points): from 10 s (bands at 7 k-points) to 46 s (bands at 83 k-points) on 16 vCPUs, summing to 3.1 min.", "Gaussian-process model of a hybrid's correction to the bands, 3 runs: 2 s each on 4 vCPUs (AMD EPYC), summing to 6 s.", "HSE06+SOC single point with band energies, 2 runs (16 atoms, 24 k-points, light settings): 1.7 min (bands at 12 k-points) and 2.2 min (bands at 18 k-points) on 16 vCPUs (AMD EPYC).", "BoltzTraP2, band interpolation and Boltzmann transport, 3 runs (16 atoms, 12 bands): from 21 s (248 irreducible k-points) to 23 s (384 irreducible k-points) on 4 vCPUs (AMD EPYC), summing to 67 s.", "BoltzTraP2, band interpolation and search for valleys (16 atoms, 12 bands, 143 irreducible k-points): 3 s on 4 vCPUs (AMD EPYC).", "Together these used 1.9 vCPU-hours."]}}